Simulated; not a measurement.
{"formula": "V4MoCr3", "space_group": "Pmmm", "property": "plasma frequency and Fermi velocity", "method": {"name": "r²SCAN", "program": "The DFT code and BoltzTraP2 26.3.1", "known_error": "In our tests on 28 metals, its plasma frequencies missed the measured ones by 13% in the median and were mostly too high, most of all in the magnets Fe and FeSn, at 1.7 and 2.6 times the measured."}, "notes": ["BoltzTraP2 interpolated the bands from 2142 irreducible k-points. The sums over the Fermi surface are at 300 K, without spin–orbit coupling. The plasma frequency is Drude's, unscreened. All electrons are taken to have one mean free path λ, which isn't calculated. Correlations that make electrons heavier are left out.", "These are the figures of the magnetic order that is given, and can change much with that order.", "The remaining notes are on the crystal's structure and ground state.", "r²SCAN puts the magnetic metals Cr, Fe and Co too low in energy beside many of their compounds, so one that has been made can seem unstable, most of all where that element is among its competing phases.", "r²SCAN can give a metal moments that are too large, or that the real one lacks, and can choose the wrong order."], "values": {"plasma_frequency_eV": 5.44, "rms_fermi_velocity_1e5_m_per_s": 3.84, "resistivity_times_mean_free_path_1e-16_ohm_m2": 7.3, "lowest_plasma_frequency_eV": 4.29, "highest_plasma_frequency_eV": 6.46, "resistivity_times_mean_free_path_along_best_axis_1e-16_ohm_m2": 5.15, "resistivity_times_mean_free_path_along_worst_axis_1e-16_ohm_m2": 11.6, "spin_polarisation_of_current_percent": -7}, "structure": {"cell": {"a": 2.97, "b": 4.187, "c": 8.454}, "sites": [["V", "1a", 0, 0, 0], ["V", "1c", 0, 0, 0.5], ["V", "2r", 0, 0.5, 0.2582], ["Mo", "1f", 0.5, 0.5, 0], ["Cr", "1h", 0.5, 0.5, 0.5], ["Cr", "2s", 0.5, 0, 0.2578]], "relaxed_in": "r²SCAN", "starting_structure": "a calculated one from the Alexandria database"}, "ground_state": {"method": "r²SCAN", "program": "dft", "energy_above_hull_meV_per_atom": 56, "magnetic_order": "ferrimagnetic"}, "notes_on_the_results": {"notes": ["The plasma frequency is 6.46 eV along a, 5.34 along b and 4.29 along c, with a root mean square of 5.44.", "The resistivity times λ is 5.15 × 10⁻¹⁶ Ω m² along a, 7.67 along b and 11.6 along c, with a harmonic mean of 7.30.", "The mean plasma frequency is 3.71 eV for the majority spin and 3.97 eV for the minority spin, which add in squares. In these sums the two spins have 0.38 and 0.63 states per eV and atom, with root-mean-square velocities of 4.25 and 3.56 × 10⁵ m/s. With one relaxation time, the current's spin polarisation is 7%, in favour of the minority spin."]}, "run_times": {"this_property": ["r²SCAN single point with band energies, 10 runs (8 atoms, 840 k-points, spin-polarised): from 15 s (bands at 138 k-points) to 29 s (bands at 714 k-points) on 16 vCPUs (AMD EPYC), summing to 3.8 min.", "BoltzTraP2, band interpolation and Boltzmann transport, 4 runs (8 atoms, 19 bands): from 10 s (138 irreducible k-points) to 32 s (2,142 irreducible k-points) on 4 vCPUs (AMD EPYC), summing to 67 s.", "Together these used 64 vCPU-minutes."]}}